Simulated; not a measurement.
{"formula": "TlCuZrS3", "space_group": "Cmcm", "property": "orbital make-up of the electronic states", "method": {"name": "r²SCAN, with Löwdin's projections of the states", "program": "our DFT code", "known_error": "In our tests on 61 crystals, our DFT code and VASP agreed within 0.05 eV on a centre and 1 point on a share nine times in ten, but another choice of orbitals often changes a share by 10 to 60% of itself, and typically moves a centre by 0.1 eV, or by 0.3 for an early metal's d and 0.7 for a metal's p."}, "notes": ["Our DFT code projects the states on free atoms' orbitals, made orthogonal by Löwdin's method, and our own script averages over energy, so counts and shares are approximate.", "A shell's centre is the mean energy of the middle 80% of its filled states, over all its element's atoms, and its marks are the means around their 10% and 90% points. Its count includes its share of the bonds, so a formally empty shell has one too.", "Energies are from the valence-band top, and states are counted down to −12 eV, or −17 for Tl 6s, Tl 6p, Zr 4d and S 3p. A shell may have gaps between its marks, so its centre is a mean and needn't be a level. Weight in a distant band can pull a mark far out, and the centre too.", "The shares of the highest filled and the lowest empty state are means over any states that are degenerate with them. Those within 0.3 eV can differ, since a flatter band nearby can outweigh that state.", "The rest of the states lies in shells that aren't named, such as most elements' outer s, or in no orbital, as between the atoms. Most metals' empty p shells aren't projected on, so their neighbours' counts and shares take in part of that weight.", "These states are calculated without spin–orbit coupling, which would split Tl 6p.", "The remaining notes are on the crystal's structure and ground state.", "r²SCAN puts Cu's and Ag's filled d levels too high, so such a compound's gap is typically 0.6 to 1.1 eV too narrow, and can close."], "structure": {"cell": {"a": 3.732, "b": 14.228, "c": 9.809}, "sites": [["Tl", "4c", 0, 0.2567, 0.25], ["Cu", "4c", 0, 0.5375, 0.25], ["Zr", "4a", 0, 0, 0], ["S", "4c", 0, 0.9394, 0.25], ["S", "8f", 0, 0.3787, 0.5519]], "relaxed_in": "r²SCAN", "starting_structure": "a calculated one from the Materials Project"}, "values": {"filled_shells": {"Tl 6s": {"electrons_per_atom": 1.9, "centre_eV": -4.76, "lower_mark_eV": -6.5, "upper_mark_eV": -2.2}, "Tl 6p": {"electrons_per_atom": 0.9, "centre_eV": null, "lower_mark_eV": null, "upper_mark_eV": -1.5}, "Cu 3d": {"electrons_per_atom": 9.6, "centre_eV": -2.41, "lower_mark_eV": -4.0, "upper_mark_eV": -0.9}, "Zr 4d": {"electrons_per_atom": 2.7, "centre_eV": null, "lower_mark_eV": null, "upper_mark_eV": -1.4}, "S 3p": {"electrons_per_atom": 4.7, "centre_eV": -3.28, "lower_mark_eV": -5.3, "upper_mark_eV": -0.9}}, "shares_within_0.3_eV_of_the_valence_band_top_percent": {"S 3p": 57, "Cu 3d": 35, "Zr 4d": 4, "Tl 6s": 2, "Tl 6p": 1, "the rest": 2}, "shares_within_0.3_eV_of_the_conduction_band_bottom_percent": {"Zr 4d": 75, "S 3p": 14, "Tl 6p": 3, "Cu 3d": 2, "the rest": 7}, "shares_of_the_highest_filled_state_percent": {"S 3p": 64, "Cu 3d": 35, "the rest": 1}, "shares_of_the_lowest_empty_state_percent": {"Zr 4d": 80, "S 3p": 8, "Tl 6p": 6, "Cu 3d": 1, "the rest": 5}}, "ground_state": {"method": "r²SCAN", "program": "our DFT code", "energy_above_hull_meV_per_atom": 0, "magnetic_order": "none"}, "notes_on_the_results": {"notes": ["Part of Tl 6p lies far down, among the s bands, which pull its lower mark down to −13.2 eV, and can pull its centre too, which comes out at −5.74 eV, so neither is given as a value.", "Part of Zr 4d lies far down, among the s bands, which pull its lower mark down to −10.4 eV, and can pull its centre too, which comes out at −3.87 eV, so neither is given as a value."]}, "run_times": {"this_property": ["Our DFT code, r²SCAN single point with density of states (12 atoms, 192 k-points, 1,350-point k-mesh for the density of states): 38 s on 16 vCPUs (AMD EPYC)."]}}